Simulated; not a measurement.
{"material": "V(110) on V-ended SrVO₃(001) (cubic perovskite structure)", "family": "metal films on metallic oxides", "design": {"metal": "V(110)", "substrate": "SrVO3(001):V"}, "interface": "V(110) on V-ended SrVO₃(001) (cubic perovskite structure)", "metal_structure": "bcc", "model": "A clean film on a clean face, at 0 K. It is strained to a common cell with at least six of its atoms to a layer, and never to a smaller one or a multiple of that, even where the two lattices match, so it usually meets the face at many different sites. The work of adhesion is the work to part them, or twice the metal's surface energy if that is less. The contact angle follows from it by the Young–Dupré equation.", "method": "r²SCAN+rVV10 with PAW at 450 eV, in the DFT code. The learned potential PET-MAD searched for the face's reconstruction and the film's placing, and DFT relaxed the lowest that it found, with the ceramic's lower half held and the film's outer layers rigid. There is no dipole correction. Each material's crystal and surface energy, and an insulator's band edges, were calculated once beforehand, and aren't among this design's timed runs.", "check_against_measurements": {"summary": "No measurement of wetting was found for these crystals, so the values are unchecked. On insulating oxides and halides, the same method's changes were 0.73 J/m² off, against 0.84 for predicting none.", "properties": {}}, "warnings": ["This face's ending names its highest atoms, or an ionic crystal's highest cation, which needn't make up its whole outer plane."], "caution": "Some of these results are doubtful; see the notes after them.", "work_of_adhesion_J_per_m2": 3.87, "work_to_part_J_per_m2": 3.87, "work_to_part_before_sides_relax_J_per_m2": 5.51, "work_to_part_by_PET_MAD_J_per_m2": 3.45, "contact_angle_degrees": 71, "metal_surface_energy_J_per_m2": 2.92, "ceramic_surface_energy_mean_of_both_faces_J_per_m2": 1.51, "first_layer_above_highest_ceramic_atom_angstrom": 1.39, "first_layer_to_nearest_ceramic_atom": {"V–Sr": {"least_angstrom": 3.79, "mean_angstrom": 4.21}, "V–O": {"least_angstrom": 1.94, "mean_angstrom": 2.04}, "V–V": {"least_angstrom": 2.23, "mean_angstrom": 2.52}}, "in_the_top_angstrom_of_a_cell_of_the_bare_face": "2 O and 1 V", "area_angstrom2": 58.3, "film_principal_strains": [0.0475, -0.0124], "angle_as_laid_between_film_shortest_in_plane_bond_and_face_shortest_repeat_degrees": 0.0, "k_mesh": [3, 3, 1], "crystals": ["SrVO₃ is indexed in Pm-3m, with a = 3.818 Å, as DFT relaxed it. It started from the Crystallography Open Database's entry 1512117, which PET-MAD relaxed first."], "structure_relaxed_by_PET_MAD": {"cell_angstrom": [[7.636, 0.0, 0.0], [0.0, 7.636, 0.0], [0.0, 0.0, 28.883]], "elements": ["Sr", "Sr", "Sr", "Sr", "O", "O", "O", "O", "V", "V", "V", "V", "O", "O", "O", "O", "O", "O", "O", "O", "Sr", "Sr", "Sr", "Sr", "O", "O", "O", "O", "V", "V", "V", "V", "O", "O", "O", "O", "O", "O", "O", "O", "Sr", "Sr", "Sr", "Sr", "O", "O", "O", "O", "V", "V", "V", "V", "O", "O", "O", "O", "O", "O", "O", "O", "V", "V", "V", "V", "V", "V", "V", "V", "V", "V", "V", "V", "V", "V", "V", "V", "V", "V", "V", "V", "V", "V", "V", "V", "V", "V", "V", "V", "V", "V", "V", "V", "V", "V", "V", "V"], "positions_angstrom": [[0.0, 0.0, 5.658], [0.0, 3.818, 5.658], [3.818, 0.0, 5.658], [3.818, 3.818, 5.658], [1.909, 1.909, 5.5], [1.909, 5.727, 5.5], [5.727, 1.909, 5.5], [5.727, 5.727, 5.5], [1.909, 1.909, 7.398], [1.909, 5.727, 7.398], [5.727, 1.909, 7.398], [5.727, 5.727, 7.398], [0.0, 1.909, 7.411], [0.0, 5.727, 7.411], [3.818, 1.909, 7.411], [3.818, 5.727, 7.411], [1.909, 0.0, 7.411], [1.909, 3.818, 7.411], [5.727, 0.0, 7.411], [5.727, 3.818, 7.411], [0.0, 0.0, 9.326], [0.0, 3.818, 9.326], [3.818, 0.0, 9.326], [3.818, 3.818, 9.326], [1.909, 1.909, 9.326], [1.909, 5.727, 9.326], [5.727, 1.909, 9.326], [5.727, 5.727, 9.326], [1.924, 1.911, 11.235], [1.924, 5.728, 11.248], [5.708, 1.927, 11.243], [5.708, 5.706, 11.246], [0.0, 1.928, 11.302], [-0.0, 5.708, 11.295], [3.819, 1.906, 11.231], [3.819, 5.731, 11.229], [1.899, 0.004, 11.235], [1.92, 3.818, 11.291], [5.732, -0.0, 11.307], [5.713, 3.815, 11.222], [0.01, -0.006, 13.029], [-0.023, 3.832, 13.096], [3.809, -0.007, 13.084], [3.799, 3.828, 13.152], [2.025, 1.86, 13.242], [2.015, 5.792, 13.228], [5.637, 2.029, 13.254], [5.641, 5.588, 13.237], [1.841, 1.949, 15.14], [1.831, 5.756, 15.184], [5.821, 1.788, 15.161], [5.855, 5.843, 15.165], [0.023, 1.521, 15.115], [0.024, 6.077, 15.125], [3.755, 2.478, 15.69], [3.786, 5.34, 15.696], [2.406, 0.088, 15.489], [1.462, 3.826, 15.239], [5.338, -0.008, 15.115], [6.106, 3.771, 15.7], [10.523, 6.612, 17.105], [7.78, 5.976, 17.183], [12.838, 5.023, 17.16], [10.413, 9.048, 17.169], [7.718, 8.545, 17.055], [13.028, 7.61, 17.103], [10.352, 3.994, 16.848], [7.714, 11.039, 16.914], [12.784, 10.178, 17.174], [11.639, 5.842, 19.245], [9.13, 4.982, 19.107], [6.612, 4.156, 19.185], [11.633, 8.394, 19.187], [9.085, 7.528, 19.154], [6.543, 6.707, 19.18], [11.619, 10.94, 19.188], [9.086, 10.109, 19.128], [6.574, 9.268, 19.176], [10.38, 6.697, 21.278], [7.835, 5.849, 21.278], [12.925, 5.0, 21.278], [10.38, 9.242, 21.278], [7.835, 8.394, 21.278], [12.925, 7.545, 21.278], [10.38, 4.152, 21.278], [7.835, 10.939, 21.278], [12.925, 10.091, 21.278], [11.653, 5.849, 23.383], [9.108, 5.0, 23.383], [6.562, 4.152, 23.383], [11.653, 8.394, 23.383], [9.108, 7.545, 23.383], [6.562, 6.697, 23.383], [11.653, 10.939, 23.383], [9.108, 10.091, 23.383], [6.562, 9.242, 23.383]]}, "structure_relaxed_by_DFT": {"cell_angstrom": [[7.636, 0.0, 0.0], [0.0, 7.636, 0.0], [0.0, 0.0, 28.883]], "elements": ["Sr", "Sr", "Sr", "Sr", "O", "O", "O", "O", "V", "V", "V", "V", "O", "O", "O", "O", "O", "O", "O", "O", "Sr", "Sr", "Sr", "Sr", "O", "O", "O", "O", "V", "V", "V", "V", "O", "O", "O", "O", "O", "O", "O", "O", "Sr", "Sr", "Sr", "Sr", "O", "O", "O", "O", "V", "V", "V", "V", "O", "O", "O", "O", "O", "O", "O", "O", "V", "V", "V", "V", "V", "V", "V", "V", "V", "V", "V", "V", "V", "V", "V", "V", "V", "V", "V", "V", "V", "V", "V", "V", "V", "V", "V", "V", "V", "V", "V", "V", "V", "V", "V", "V"], "positions_angstrom": [[0.0, 0.0, 5.658], [0.0, 3.818, 5.658], [3.818, 0.0, 5.658], [3.818, 3.818, 5.658], [1.909, 1.909, 5.5], [1.909, 5.727, 5.5], [5.727, 1.909, 5.5], [5.727, 5.727, 5.5], [1.909, 1.909, 7.398], [1.909, 5.727, 7.398], [5.727, 1.909, 7.398], [5.727, 5.727, 7.398], [0.0, 1.909, 7.411], [0.0, 5.727, 7.411], [3.818, 1.909, 7.411], [3.818, 5.727, 7.411], [1.909, 0.0, 7.411], [1.909, 3.818, 7.411], [5.727, 0.0, 7.411], [5.727, 3.818, 7.411], [0.0, 0.0, 9.326], [0.0, 3.818, 9.326], [3.818, 0.0, 9.326], [3.818, 3.818, 9.326], [1.909, 1.909, 9.326], [1.909, 5.727, 9.326], [5.727, 1.909, 9.326], [5.727, 5.727, 9.326], [1.925, 1.916, 11.218], [1.927, 5.731, 11.222], [5.714, 1.928, 11.224], [5.709, 5.709, 11.225], [0.003, 1.926, 11.288], [0.002, 5.72, 11.293], [3.82, 1.913, 11.216], [3.82, 5.729, 11.202], [1.905, 0.008, 11.228], [1.917, 3.822, 11.274], [5.729, 0.002, 11.293], [5.721, 3.814, 11.198], [0.006, 0.021, 13.016], [-0.018, 3.827, 13.068], [3.81, 0.014, 13.055], [3.811, 3.813, 13.116], [2.014, 1.882, 13.219], [2.03, 5.787, 13.19], [5.654, 2.022, 13.215], [5.635, 5.588, 13.181], [1.852, 1.964, 15.137], [1.847, 5.788, 15.105], [5.829, 1.804, 15.156], [5.838, 5.803, 15.104], [0.03, 1.607, 15.156], [0.019, 6.104, 15.061], [3.753, 2.465, 15.626], [3.773, 5.296, 15.614], [2.359, 0.06, 15.399], [1.422, 3.863, 15.226], [5.394, -0.024, 15.045], [6.077, 3.784, 15.591], [10.501, 6.538, 17.071], [7.773, 5.939, 17.087], [12.825, 5.044, 17.1], [10.458, 8.987, 17.107], [7.735, 8.502, 17.056], [13.008, 7.592, 16.987], [10.333, 3.964, 16.811], [7.649, 11.012, 16.83], [12.74, 10.182, 17.128], [11.642, 5.822, 19.157], [9.094, 4.935, 19.04], [6.581, 4.13, 19.127], [11.617, 8.356, 19.12], [9.078, 7.494, 19.086], [6.556, 6.684, 19.117], [11.598, 10.93, 19.104], [9.077, 10.07, 19.053], [6.55, 9.24, 19.118], [10.364, 6.669, 21.133], [7.819, 5.821, 21.133], [12.909, 4.972, 21.133], [10.364, 9.214, 21.133], [7.819, 8.366, 21.133], [12.909, 7.518, 21.133], [10.364, 4.124, 21.133], [7.819, 10.911, 21.133], [12.909, 10.063, 21.133], [11.637, 5.821, 23.237], [9.092, 4.972, 23.237], [6.546, 4.124, 23.237], [11.637, 8.366, 23.237], [9.092, 7.518, 23.237], [6.546, 6.669, 23.237], [11.637, 10.911, 23.237], [9.092, 10.063, 23.237], [6.546, 9.214, 23.237]]}, "notes_on_the_results": {"known_limit": "There is no Hubbard U, and no spin unless the metal is a magnet, so the oxide's metal ions at the cut face may be poorly described. ", "warnings": ["The ceramic's highest atom, from which the height is taken, is one O that stands 0.58 Å higher than the top of the bare face. It needn't have risen alone.", "The ceramic itself would cleave for less than the work of adhesion, at 3.02 J/m²."]}, "run_times": ["search of a film's placings with PET-MAD (96 atoms): 122 s on 16 vCPUs (AMD EPYC).", "r²SCAN+rVV10 relaxation of a slab, 5 runs (36 to 96 atoms): 59 to 301 s each on 16 vCPUs (AMD EPYC, Intel Xeon)."]}